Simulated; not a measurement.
{"formula": "Al2BiP", "space_group": "I-42d", "property": "effective masses", "method": {"name": "r²SCAN+rVV10 without spin–orbit coupling or phonons, as the bare bands' conductivity masses, averaged over each edge's carriers at 300 K", "program": "The DFT code and BoltzTraP2 26.3.1", "known_error": "Without spin–orbit coupling, masses in compounds of Tl, Pb, Bi, Po or At can be far off, and in our tests on two lead chalcogenides were about four times the measured ones or more."}, "notes": ["A carrier's mass is the harmonic mean over directions.", "The distance to the next band is the least at one k-point, among the states within 0.1 eV of the edge.", "Spin–orbit coupling on its heavy atoms can change the masses markedly.", "The remaining notes are on the crystal's structure and ground state.", "Without spin–orbit coupling, the gap in r²SCAN+rVV10 of a compound of Pb, Bi or Po can be far wider than the real one, as it is in PbTe and Bi₂Te₃.", "With spin–orbit coupling a gap in r²SCAN+rVV10 is usually too narrow, so it needn't be nearer the real one than the gap without."], "structure": {"cell": {"a": 5.901, "c": 11.65}, "sites": [["Al", "8d", 0.297, 0.25, 0.125], ["Bi", "4a", 0, 0, 0], ["P", "4b", 0, 0, 0.5]], "relaxed_in": "r²SCAN+rVV10", "starting_structure": "a calculated one from the Alexandria database"}, "values": {"electron_mass_mₑ": 0.35, "electron_masses_by_direction_mₑ": {"in the ab plane": 0.26, "along c": 0.95}, "electron_density_of_states_mass_mₑ": 0.5, "effective_density_of_conduction_states_at_300_K_per_cm3": 8.8e+18, "conduction_bottom_at": "Γ", "distance_to_the_next_conduction_band_eV": 0.0, "hole_mass_mₑ": 0.55, "hole_masses_by_direction_mₑ": {"in the ab plane": 0.72, "along c": 0.38}, "hole_density_of_states_mass_mₑ": 0.69, "effective_density_of_valence_states_at_300_K_per_cm3": 1.5e+19, "valence_top_at": "Γ", "distance_to_the_next_valence_band_eV": 0.11}, "ground_state": {"method": "r²SCAN+rVV10", "program": "dft", "energy_above_hull_meV_per_atom": 66, "magnetic_order": "none"}, "run_times": {"this_property": ["r²SCAN+rVV10 single point with band energies (8 atoms, 75 k-points, bands at 30 k-points): 9 s on 4 vCPUs (AMD EPYC).", "r²SCAN+rVV10 single point with band energies, 5 runs (8 atoms, 75 k-points): from 8 s (bands at 152 k-points) to 11 s (bands at 250 k-points) on 16 vCPUs (AMD EPYC), summing to 47 s.", "BoltzTraP2, band interpolation and Boltzmann transport (8 atoms, 5 bands, 655 irreducible k-points): 15 s on 4 vCPUs (AMD EPYC).", "Together these used 14 vCPU-minutes."]}}